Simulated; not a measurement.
{"formula": "Mg3MoPt12", "space_group": "P4/mmm", "property": "electric field gradients and quadrupole couplings", "method": {"name": "r²SCAN", "program": "dft", "known_error": "These runs use the DFT code's usual PAW data, as the ground state did."}, "notes": ["The gradients are for atoms at rest. Vzz is the tensor's principal value of largest size. A coupling is the size of eQVzz/h, for the isotope's tabulated quadrupole moment Q (Stone, IAEA, INDC(NDS)-0833, 2021). A site's number counts its element's sites in the structure's order.", "Spin–orbit coupling is left out, which can move the gradients at and beside Pt. In our tests it moved some heavy elements' by next to nothing, and Bi's in Bi₂Se₃ by over half.", "The gradients are those of the magnetic state, whose order, uneven filling of the orbitals or slight distortion can give a site a gradient or an asymmetry that the structure's symmetry forbids. Where it makes a site's atoms differ, the largest is given. An NQR line leaves out the hyperfine field of that order, which would split it."], "caution": "Some of these results are doubtful; see the notes after them.", "values": {"sites": {"Mg1": {"Vzz_1e21_V_per_m2": -0.01}, "Mg2": {"Vzz_1e21_V_per_m2": 0.12, "asymmetry": 0.0, "isotope": "25Mg", "quadrupole_coupling_size_MHz": 0.567, "highest_NQR_line_MHz": 0.17}, "Mo": {"Vzz_1e21_V_per_m2": null}, "Pt1": {"Vzz_1e21_V_per_m2": -8.0, "asymmetry": 0.0, "Vzz_axis": "along c"}, "Pt2": {"Vzz_1e21_V_per_m2": -4.86, "asymmetry": 0.0, "Vzz_axis": "along c"}, "Pt3": {"Vzz_1e21_V_per_m2": -5.66, "asymmetry": 0.0, "Vzz_axis": "along c"}, "Pt4": {"Vzz_1e21_V_per_m2": -7.21, "asymmetry": 0.16, "Vzz_axis": "at right angles to c"}, "Pt5": {"Vzz_1e21_V_per_m2": -5.81, "asymmetry": 0.23, "Vzz_axis": "at right angles to c"}}}, "structure": {"cell": {"a": 3.926, "c": 15.745}, "sites": [["Mg", "1a", 0, 0, 0], ["Mg", "2g", 0, 0, 0.2468], ["Mo", "1b", 0, 0, 0.5], ["Pt", "1c", 0.5, 0.5, 0], ["Pt", "1d", 0.5, 0.5, 0.5], ["Pt", "2h", 0.5, 0.5, 0.2508], ["Pt", "4i", 0, 0.5, 0.1246], ["Pt", "4i", 0, 0.5, 0.3779]], "relaxed_in": "r²SCAN", "starting_structure": "a calculated one from the Alexandria database"}, "ground_state": {"method": "r²SCAN", "program": "dft", "energy_above_hull_meV_per_atom": 2, "magnetic_order": "antiferromagnetic", "kind_of_order_is_decided_in_this_method": false}, "notes_on_the_results": {"notes": ["In 10²¹ V/m², Vzz comes out as +0.63 (asymmetry 0.00) at Mo. That isn't given as a value, since it changes much with the k-points.", "At Pt2, a coarser mesh of k-points changes the gradient by 8%.", "At Pt3, a coarser mesh of k-points changes the gradient by 5%.", "By Löwdin's projections in the DFT code, Pt1's d orbitals hold 9.07 electrons, and dxy + dx²−y² − (dxz + dyz)/2 − dz² is +0.16, with z along the axis of Vzz; Pt4's d orbitals hold 9.09 electrons, and dxy + dx²−y² − (dxz + dyz)/2 − dz² is +0.15, with z along the axis of Vzz; Pt5's d orbitals hold 8.98 electrons, and dxy + dx²−y² − (dxz + dyz)/2 − dz² is +0.03, with z along the axis of Vzz. These counts move charge from anions to cations, so they compare only between sites with like neighbours, and to about 0.03 electron. A positive imbalance makes Vzz more positive, but uneven p orbitals, which aren't counted, often outweigh it.", "The gradient at Pt1, Pt2, Pt3, Pt4 and Pt5 is what is left of large parts that cancel.", "At Mg1 and Mg2, a coarser mesh of k-points may change the gradient by up to a quarter, or by 0.04 × 10²¹ V/m² where it is small.", "We haven't compared a gradient at Pt1, Pt2, Pt3, Pt4 and Pt5 with measurement, so the known error doesn't cover it.", "At Mg1 the asymmetry comes out as 0.00, and 25Mg's coupling and highest NQR line as 0.029 and 0.009 MHz. Only Vzz is given as a value, and it shows only that the gradient is near zero, since in a metal so small a one may be mostly the k-mesh's noise.", "The remaining notes are on the crystal's structure and ground state.", "The magnetic order is undecided, since the lowest states are too close to rank with confidence. DFT often gives a metal weak moments that the real one lacks, so this one's may not be real."]}, "run_times": {"this_property": ["r²SCAN single point with electric field gradients (32 atoms, 196 k-points, spin-polarised): 7.3 min on 16 vCPUs (Intel Xeon).", "r²SCAN single point with electric field gradients on a coarser k-mesh as a check (32 atoms, 128 k-points, spin-polarised): 3.6 min on 16 vCPUs (Intel Xeon).", "r²SCAN single point (32 atoms, 576 k-points, spin-polarised): 2.2 min on 16 vCPUs (AMD EPYC).", "Together these used 3.5 vCPU-hours."]}}